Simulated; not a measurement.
{"formula": "RhCu5Au4", "space_group": "P4/mmm", "property": "plasma frequency and Fermi velocity", "method": {"name": "r²SCAN", "program": "The DFT code and BoltzTraP2 26.3.1", "known_error": "In our tests on 28 metals, its plasma frequencies missed the measured ones by 13% in the median and were mostly too high, most of all in the magnets Fe and FeSn, at 1.7 and 2.6 times the measured."}, "notes": ["BoltzTraP2 interpolated the bands from 600 irreducible k-points. The sums over the Fermi surface are at 300 K, without spin–orbit coupling. The plasma frequency is Drude's, unscreened. All electrons are taken to have one mean free path λ, which isn't calculated. Correlations that make electrons heavier are left out.", "These are the figures of the magnetic order that is given, and can change much with that order.", "The remaining notes are on the crystal's structure and ground state.", "The magnetic orders were compared without spin–orbit coupling, which is strong on Rh, and can change which is lowest.", "r²SCAN can give a metal moments that are too large, or that the real one lacks, and can choose the wrong order."], "caution": "The crystal's structure or ground state is in some doubt; see the notes after the results.", "structure": {"cell": {"a": 2.826, "c": 17.736}, "sites": [["Rh", "1a", 0, 0, 0], ["Cu", "1d", 0.5, 0.5, 0.5], ["Cu", "2h", 0.5, 0.5, 0.0916], ["Cu", "2h", 0.5, 0.5, 0.2953], ["Au", "2g", 0, 0, 0.1932], ["Au", "2g", 0, 0, 0.3978]], "relaxed_in": "r²SCAN", "starting_structure": "a calculated one from the Alexandria database"}, "values": {"plasma_frequency_eV": 5.61, "rms_fermi_velocity_1e5_m_per_s": 6.04, "resistivity_times_mean_free_path_1e-16_ohm_m2": 10.5, "lowest_plasma_frequency_eV": 3.97, "highest_plasma_frequency_eV": 6.28, "resistivity_times_mean_free_path_along_best_axis_1e-16_ohm_m2": 8.55, "resistivity_times_mean_free_path_along_worst_axis_1e-16_ohm_m2": 19.7}, "ground_state": {"method": "r²SCAN", "program": "dft", "energy_above_hull_meV_per_atom": 29, "magnetic_order": "antiferromagnetic", "kind_of_order_is_decided_in_this_method": false}, "notes_on_the_results": {"notes": ["The plasma frequency is 6.28 eV in the ab plane and 3.97 along c, with a root mean square of 5.61. On their own k-mesh, these sums have 0.47 states per eV and atom at the Fermi level.", "The resistivity times λ is 8.55 × 10⁻¹⁶ Ω m² in the ab plane and 19.7 along c, with a harmonic mean of 10.5.", "The remaining notes are on the crystal's structure and ground state.", "The magnetic order is undecided, since the lowest states are too close to rank with confidence."]}, "run_times": {"this_property": ["r²SCAN single point with band energies, 13 runs (20 atoms, 288 k-points, spin-polarised): from 29 s (bands at 45 k-points) to 90 s (bands at 160 k-points) on 16 vCPUs (AMD EPYC), summing to 16 min.", "BoltzTraP2, band interpolation and Boltzmann transport, 4 runs (20 atoms, 44 bands): from 17 s (45 irreducible k-points) to 25 s (600 irreducible k-points) on 4 vCPUs (Intel Xeon), summing to 85 s.", "Together these used 4.2 vCPU-hours."]}}